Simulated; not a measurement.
{"formula": "La3Si6N11", "space_group": "P4bm", "property": "Seebeck coefficient against doping and temperature", "of": {"carriers": "electrons"}, "method": {"name": "Boltzmann equation at a constant relaxation time, on HSE06's bands with spin–orbit coupling, as our own script fitted them to its levels and r²SCAN's", "program": "The DFT code and BoltzTraP2 26.3.1", "known_error": "In our only tests with gaps over 1 eV in r²SCAN, on three oxides and TiCoSb, whose gaps reach 2.2 eV, it fell short of all 14 measured coefficients, typically by a third."}, "notes": ["BoltzTraP2 interpolated the bands from 75 k-points that symmetry leaves distinct, and misses further points near the edges by about 4 meV.", "Each mass is that of one parabolic band with as many electrons and the same conductivity or Seebeck coefficient.", "The values without an axis are for grains of all orientations side by side.", "While one sign of carrier conducts, the coefficient depends on how the relaxation time changes with energy, and not on its length. The second set of values has scattering in proportion to the density of states, which in doped crystals missed measurements by more, nearly always falling short, and sometimes had the wrong sign.", "Doping only moves the Fermi level in the static crystal's bands, which is crude at 10²¹ per cm³. Phonon drag and polarons are left out, and whether the crystal can be so doped or so heated isn't calculated.", "The remaining notes are on the crystal's structure and ground state.", "The gap in r²SCAN is typically 20 to 30% too narrow, by our tests."], "caution": "Some of these results are doubtful; see the notes after them.", "structure": {"cell": {"a": 10.197, "c": 4.85}, "sites": [["La", "2a", 0, 0, 0], ["La", "4c", 0.181, 0.681, 0.0132], ["Si", "4c", 0.3833, 0.8833, 0.0442], ["Si", "8d", 0.0783, 0.2094, 0.5344], ["N", "2b", 0.5, 0, 0.0696], ["N", "4c", 0.3463, 0.8463, 0.6981], ["N", "8d", 0.0744, 0.233, 0.1817], ["N", "8d", 0.0799, 0.822, 0.6406]], "relaxed_in": "r²SCAN", "starting_structure": "a measured one from the Crystallography Open Database"}, "values": {"net_doping_per_cm3": [1e+18, 1e+19, 1e+20, 1e+21], "seebeck_coefficient_microvolt_per_K": {"300 K": [-531, -334, -150, -80], "600 K": [-662, -464, -275, -130], "900 K": [-738, -540, -345, -168]}, "seebeck_coefficient_with_scattering_by_density_of_states_microvolt_per_K": {"300 K": [-484, -287, -92, 45], "600 K": [-571, -373, -178, -8], "900 K": [-640, -442, -245, -61]}, "seebeck_coefficient_by_axis_microvolt_per_K": {"a": {"300 K": [-529, -331, -146, -70], "600 K": [-652, -455, -265, -122], "900 K": [-729, -531, -336, -160]}, "c": {"300 K": [-569, -374, -207, -128], "600 K": [-735, -537, -345, -171], "900 K": [-788, -589, -392, -200]}}, "conductivity_over_relaxation_time_1e18_per_ohm_m_s": {"300 K": [0.03, 0.3, 2.8, 15], "600 K": [0.019, 0.19, 1.7, 12], "900 K": [0.012, 0.12, 1.1, 8.9]}, "conductivity_over_relaxation_time_by_axis_1e18_per_ohm_m_s": {"a": {"300 K": [0.042, 0.42, 3.9, 18], "600 K": [0.025, 0.25, 2.3, 14], "900 K": [0.015, 0.15, 1.4, 11]}, "c": {"300 K": [0.006, 0.061, 0.65, 7.6], "600 K": [0.0063, 0.063, 0.64, 6.1], "900 K": [0.0053, 0.053, 0.53, 4.9]}}, "fermi_level_above_the_conduction_band_bottom_eV": {"300 K": [-0.1, -0.04, 0.04, 0.16], "600 K": [-0.27, -0.15, -0.03, 0.12], "900 K": [-0.49, -0.31, -0.13, 0.07]}, "conductivity_mass_in_electron_masses": {"300 K": [0.94, 0.94, 0.99, 1.9], "600 K": [1.5, 1.5, 1.6, 2.4], "900 K": [2.4, 2.4, 2.5, 3.2]}, "seebeck_mass_in_electron_masses": {"300 K": [1.3, 1.3, 1.3, 2.8], "600 K": [1.8, 1.8, 1.9, 2.5], "900 K": [2.2, 2.2, 2.3, 2.4]}, "highest_power_factor_over_relaxation_time_1e10_W_per_m_K2_s": {"300 K": 9.4, "600 K": 20, "900 K": 25}, "doping_at_that_power_factor_per_cm3": {"300 K": 1e+21, "600 K": 8e+20, "900 K": 9e+20}, "seebeck_coefficient_at_that_power_factor_microvolt_per_K": {"300 K": -80, "600 K": -144, "900 K": -176}, "with_a_coefficient_of_at_least_100_microvolt_per_K": {"highest_power_factor_over_relaxation_time_1e10_W_per_m_K2_s": {"300 K": 6.9}, "doping_at_that_power_factor_per_cm3": {"300 K": 3e+20}, "seebeck_coefficient_at_that_power_factor_microvolt_per_K": {"300 K": -100}}, "gap_of_these_bands_eV": 4.28}, "ground_state": {"method": "r²SCAN", "program": "dft", "energy_above_hull_meV_per_atom": 0, "magnetic_order": "none"}, "notes_on_the_results": {"notes": ["The bands are r²SCAN's, corrected by a fit to HSE06's own levels at 59 k-points. Near the edges the fit misses a point that is left out of it by about 24 meV, on average.", "The bands have a gap of 4.28 eV, against a gap of 3.45 eV in r²SCAN with spin–orbit coupling. HSE06 places f bands only roughly, so these results would be unreliable if the narrow f bands of La lay near a band edge, which this calculation doesn't tell.", "Within 0.3 eV of their bottom, the conduction bands have minima at Z (one valley), at a point near k = (0.31, 0.31, 0) (one valley, 0.14 eV higher), at Z (one valley, 0.17 eV higher), at a point near k = (0.5, 0.17, 0) (4 valleys, in one spin–orbit branch, 0.19 eV higher) and further off at other points. Here k is in the reciprocal axes of the conventional cell. Near the conduction band's bottom the fit misses one of HSE06's own levels by 94 meV, so a valley there may be only the fit's, and the electrons' masses and coefficients may be well off. Valleys with a barrier of under 15 meV between them count as one. Where the coupling parts the spins, a valley that is named for a point may lie beside it.", "The highest power factor is sought among the dopings of 10¹⁷ to 10²¹ per cm³ that give the coefficient the carriers' own sign, and leave the Fermi level within 0.5 eV of the gap. At 300 K it is still rising at one of those limits. At 300 K its coefficient is under 100 μV/K in size, so the carriers' own conduction of heat would leave a poor thermoelectric."]}, "run_times": {"this_property": ["r²SCAN+SOC single point with band energies, 6 runs (40 atoms, 24 k-points): from 34 s (bands at 5 k-points) to 97 s (bands at 38 k-points) on 16 vCPUs (AMD EPYC), summing to 6.4 min.", "Gaussian-process model of a hybrid's correction to the bands, 5 runs: 1 to 3 s each on 4 vCPUs (AMD EPYC), summing to 9 s.", "HSE06+SOC single point with band energies, 8 runs (40 atoms, 8 k-points, light settings): from 2.0 min (bands at 6 k-points) to 3.9 min (bands at 9 k-points) on 32 vCPUs (AMD EPYC), summing to 25 min.", "BoltzTraP2, band interpolation and Boltzmann transport (40 atoms, 84 bands, 75 irreducible k-points): 9 s on 4 vCPUs (AMD EPYC).", "BoltzTraP2, band interpolation and search for valleys (40 atoms, 84 bands, 75 irreducible k-points): 2 s on 4 vCPUs (AMD EPYC).", "Together these used 15 vCPU-hours."]}}